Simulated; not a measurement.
{"case": "Se in place of Si at the interface of Sc₃Si₅(11-20) on Si(001)", "method": "The results below are calculated by density functional theory, and not measured. Each follows the name of its functional. The learned potential PET-MAD relaxed 281 starting structures. From its lowest, undistorted sites and displacements of the best, r²SCAN in our DFT code (PAW, 500 eV, Gaussian smearing of 0.1 eV) relaxed 23 to 0.02 eV/Å on a shifted 3×2 k-mesh, and gave the listed sites' values on 6×4. The slab has a dipole correction. Its two ends are held, at the distance that PET-MAD's relaxation or else the clean cell gave, unless r²SCAN's stress across it was over 0.3 GPa and so reset that. HSE06, also in our DFT code, ran on the whole cell at r²SCAN's structures. Its value is its difference from r²SCAN on 3×2, added to r²SCAN's. Taking that on 2×1 instead moves the energies and shifts that are given by up to 0.10 eV. For 4 of HSE06's sites our DFT code warned that a state with a gap or unpaired electrons might lie lower, which wasn't pursued. Band edges are the bulk crystal's in the same functional, placed in the cell by the potential at its atoms. For the lower density, only each region's lowest site, and any undistorted rival of a distorted one, were relaxed again by r²SCAN in a wider cell, with spin where they had it and values on 3×3. The meshes leave a change of under about 0.03 eV between the densities unresolved. A site has spin only where a moment is given. Nothing has spin–orbit coupling.", "check_against_measurements": "This method failed its check against measurements: r²SCAN missed 14 segregation and partition energies at silicides and germanides by 0.46 eV (root mean square), against 0.28 eV for guessing zero, though nearly all of those rest on one study each and about half weren't at equilibrium. Its shifts at the lowest site missed 22 measured changes in the effective barrier, mostly at unknown densities of dopant, by 0.26 eV, against 0.29 eV for guessing no change, and had the right sign for only 11 of the 15 that were 0.1 eV or more. No measurement tested the segregation energy from the semiconductor's interior, which site is lowest, the barriers themselves, or any value in HSE06 or at the lower density.", "numerical_checks": "In 24 cases at contacts, r²SCAN single points in VASP came within 0.08 eV of our DFT code's for one segregation energy each and any shift, and a finer k-mesh moved those by up to 0.04 eV. A longer search found no lower site for that energy but for a form of Se in Si that only a dense sheet can take. A slab thinner by a fifth moved four dopants' energies at one contact by up to 0.07 eV from the semiconductor's interior and 0.13 eV from the metal's.", "limits": "This is one ordered interface at 0 K, with one dopant atom in each cell. It has no steps, dislocations, vacancies, clusters or second phases, which can dominate a real sample, and nothing tests whether so much of the dopant would dissolve.", "interface": "Calculated figures here are r²SCAN's, unless another method is named. Sc₃Si₅ (AlB₂ type with ordered vacancies, space group P-62m, with a = 6.30 and c = 3.89 Å before straining) is laid with its (11-20) face on Si(001), and its [0 0 0 1] direction along the semiconductor's [1 −1 0]. The semiconductor has r²SCAN's own lattice, and the contact is strained to fit it, by −0.9% along that direction and +5.8% across it. That leaves it under a mean tension of 2.7 GPa, which a relaxed film lacks. That stress lowers a dopant's energy inside the contact by about 0.08 eV for each 5 Å³ that it adds, and does the opposite for one that shrinks the crystal. This orientation was picked because it fits a small cell, and needn't be the one in which a real film grows. The Si ends in a plane of 6 Si, with 1 bond between those atoms. The next plane has 4 Si, and the one over it 6 Sc. The bonds from the semiconductor to the contact, up to 1.2 times the sum of the covalent radii, are 12 Si–Sc of 2.97 to 3.13 Å and 8 Si–Si of 2.37 to 2.38 Å. The slab has 29 Å of the semiconductor under 17 Å of the contact. The contact's far face is held on the strained crystal's sites, and is bare. Hydrogen closes every bond of the semiconductor's far face. The learned potential PET-MAD searched over where each crystal ends and how the two lie, with single atoms of Sc and Si added or removed, and r²SCAN relaxed 10 of its lowest structures. The lowest of those was taken. Short anneals with that potential then found no lower arrangement of the same atoms. The search may have missed a lower structure, and kept only abrupt ones, so any mixing or further reaction of the two crystals is left out. The structure wasn't compared with a measured one.", "definitions": "The segregation energy is that of the cell with Se on the lowest site found at the interface, less that with it on the lowest found in one side's interior, both in place of Si. It is negative where the dopant prefers the interface, which reaches from about 3.6 Å under the boundary to 4.2 Å over it. The boundary is the height at which Si, below, meets Sc₃Si₅. The energies in sites count from that lowest site at the interface. Every cell is neutral and has one dopant, so in an interior too the dopants form a sheet. Its carriers can pass to the other side, 1 to 2 nm away, so that reference isn't a bulk crystal's at a set Fermi level. The shift is the doped cell's barrier for electrons less the clean cell's, from the electrostatic potential at the deep atoms of each side, so that it includes any band bending in the first 1 to 2 nm. The barrier for holes changes by as much the other way. A barrier lies between the Fermi level and a band edge of bulk Si, and is negative where the Fermi level is in that band. Se was also tried in place of Sc or as an interstitial, with DFT only where the potential put that near the lowest. Sites that replace different atoms are compared at the chemical potentials that the crystals Si and Sc₃Si₅ set.", "warnings": ["Some of these results are doubtful; see the notes after them."], "dopant_density_in_1e14_per_cm2": 1.12, "segregation_energy_eV": {"from the interior of Si": {"r2SCAN": -2.9, "HSE06": -3.0}, "from the interior of Sc₃Si₅": {"r2SCAN": -0.58, "HSE06": -0.71}}, "electron_barrier_shift_eV": {"r2SCAN": 0.03, "HSE06": 0.05}, "lowest_site_at_the_interface": {"relaxed_in": "r2SCAN", "place": "the third atomic layer of Sc₃Si₅", "sort": "in place of Si", "height_over_the_boundary_A": 2.8, "neighbours": "6 Sc at 2.82 to 2.84 Å", "replaces_atom": 170, "largest_move_of_another_atom_A": 1.6}, "partition_energy_eV": {"inside Sc₃Si₅ less inside Si": {"r2SCAN": -2.32, "HSE06": -2.29}}, "barriers_eV": {"r2SCAN": {"clean": {"for electrons": 0.06, "for holes": 0.71}, "doped": {"for electrons": 0.09, "for holes": 0.68}}, "HSE06": {"clean": {"for electrons": 0.14, "for holes": 1.01}, "doped": {"for electrons": 0.19, "for holes": 0.96}}}, "at_a_lower_density_in_r2SCAN": {"dopant_density_in_1e14_per_cm2": 0.56, "segregation_energy_eV": {"from the interior of Si": -2.93, "from the interior of Sc₃Si₅": -0.53}, "electron_barrier_shift_eV": 0.01, "neighbours_at_the_interface": "6 Sc at 2.80 to 2.85 Å"}, "sites": [{"relaxed_in": "r2SCAN", "place": "the interior of Si", "sort": "in place of Si", "height_over_the_boundary_A": -15.6, "neighbours": "4 Si at 2.50 to 2.61 Å", "replaces_atom": 63, "counts_as_the_interface": false, "energy_eV": {"r2SCAN": 2.9, "HSE06": 3.0}, "raises_the_upper_ends_levels_against_the_lowers_by_eV": {"r2SCAN": 0.14}}, {"relaxed_in": "r2SCAN", "place": "the seventh atomic layer of Si", "sort": "in place of Si", "height_over_the_boundary_A": -8.8, "neighbours": "4 Si at 2.49 to 2.61 Å", "replaces_atom": 79, "counts_as_the_interface": false, "energy_eV": {"r2SCAN": 2.9}, "raises_the_upper_ends_levels_against_the_lowers_by_eV": {"r2SCAN": 0.1}}, {"relaxed_in": "r2SCAN", "place": "the third atomic layer of Si", "sort": "in place of Si", "height_over_the_boundary_A": -3.5, "neighbours": "4 Si at 2.43 to 2.61 Å", "replaces_atom": 127, "largest_move_of_another_atom_A": 0.8, "counts_as_the_interface": true, "energy_eV": {"r2SCAN": 2.6, "HSE06": 2.59}, "electron_barrier_shift_eV": {"r2SCAN": -0.09, "HSE06": -0.15}}, {"relaxed_in": "r2SCAN", "place": "the first atomic layer of Si", "sort": "in place of Si", "height_over_the_boundary_A": -0.7, "neighbours": "2 Si at 2.38 Å and 2 Sc at 3.19 Å", "replaces_atom": 129, "moved_off_that_site_A": 0.5, "largest_move_of_another_atom_A": 0.6, "counts_as_the_interface": true, "energy_eV": {"r2SCAN": 1.61}, "electron_barrier_shift_eV": {"r2SCAN": -0.08}}, {"relaxed_in": "r2SCAN", "place": "the interface", "sort": "in place of Si", "height_over_the_boundary_A": 0.8, "neighbours": "4 Sc at 2.69 to 2.71 Å", "replaces_atom": 154, "moved_off_that_site_A": 1.8, "counts_as_the_interface": true, "energy_eV": {"r2SCAN": 0.23}, "electron_barrier_shift_eV": {"r2SCAN": 0.08}}, {"relaxed_in": "r2SCAN", "place": "the first atomic layer of Sc₃Si₅", "sort": "in place of Si", "height_over_the_boundary_A": 0.8, "neighbours": "4 Sc at 2.79 to 2.80 Å", "replaces_atom": 141, "an_atom_beside_it_bonds_to_one_beside_its_copy_in_the_next_cell": true, "largest_move_of_another_atom_A": 0.8, "counts_as_the_interface": true, "energy_eV": {"r2SCAN": 0.52}, "electron_barrier_shift_eV": {"r2SCAN": null}}, {"relaxed_in": "r2SCAN", "place": "the third atomic layer of Sc₃Si₅", "sort": "in place of Si", "height_over_the_boundary_A": 2.8, "neighbours": "6 Sc at 2.82 to 2.84 Å", "replaces_atom": 170, "largest_move_of_another_atom_A": 1.6, "counts_as_the_interface": true, "energy_eV": {"r2SCAN": 0.0, "HSE06": 0.0}, "electron_barrier_shift_eV": {"r2SCAN": 0.03, "HSE06": 0.05}}, {"relaxed_in": "r2SCAN", "place": "the fourth atomic layer of Sc₃Si₅", "sort": "in place of Si", "height_over_the_boundary_A": 3.9, "neighbours": "6 Sc at 2.81 to 2.92 Å", "replaces_atom": 171, "largest_move_of_another_atom_A": 1.4, "counts_as_the_interface": true, "energy_eV": {"r2SCAN": 0.49}, "electron_barrier_shift_eV": {"r2SCAN": -0.1}}, {"relaxed_in": "r2SCAN", "place": "the interior of Sc₃Si₅", "sort": "in place of Si", "height_over_the_boundary_A": 10.0, "neighbours": "6 Sc at 2.82 to 2.93 Å", "replaces_atom": 216, "largest_move_of_another_atom_A": 1.3, "counts_as_the_interface": false, "energy_eV": {"r2SCAN": 0.58, "HSE06": 0.71}}], "change_in_an_electrons_potential_energy": {"about": "In r²SCAN, with the dopant on that lowest site: the median over the other atoms in slices of 4 Å, against the deep atoms of Si.", "height_over_the_boundary_A": [-29, -27, -22, -18, -14, -10, -6, -2, 2, 6, 10, 14, 17], "eV": [0.0, 0.0, 0.0, 0.0, 0.0, 0.0, 0.0, 0.0, -0.05, -0.11, 0.02, -0.05, -0.05]}, "why_null": ["For a shift in sites: a site's form may exist only in a dense sheet, and no wider cell bore it out."], "structures": {"about": "Cartesian positions in Å, both relaxed in r²SCAN. The doped one has the lowest site at the interface, and began from PET-MAD's relaxed structure. Atoms count from 1.", "cell": [[7.6993, 0.0, 0.0], [0.0, 11.5489, 0.0], [0.0, 0.0, 61.4403]], "boundary_z": 37.01, "held_atoms": [1, 2, 9, 10, 17, 18, 25, 26, 33, 34, 41, 42, 49, 50, 51, 52, 53, 54, 55, 56, 57, 58, 59, 60, 203, 204, 205, 206, 207, 208, 231, 232, 233, 234, 235, 236], "clean": ["Si 1.612 9.623 7.817", "Si 1.960 11.547 9.103", "Si 3.880 7.698 10.462", "Si 3.843 9.622 11.823", "Si 5.769 5.773 13.184", "Si 5.771 7.698 14.546", "Si 7.696 3.849 15.907", "Si 7.696 5.773 17.268", "Si 1.611 1.923 7.817", "Si 1.960 3.848 9.103", "Si 3.880 11.547 10.463", "Si 3.843 1.923 11.823", "Si 5.768 9.623 13.184", "Si 5.771 11.548 14.545", "Si 7.696 7.698 15.907", "Si 7.696 9.623 17.268", "Si 1.612 5.772 7.815", "Si 1.960 7.697 9.101", "Si 3.880 3.848 10.462", "Si 3.844 5.773 11.822", "Si 5.768 1.924 13.184", "Si 5.771 3.849 14.545", "Si 7.696 11.548 15.907", "Si 7.696 1.924 17.268", "Si 5.461 9.623 7.817", "Si 5.809 11.547 9.104", "Si 0.031 7.698 10.462", "Si 7.694 9.623 11.823", "Si 1.919 5.773 13.184", "Si 1.922 7.698 14.546", "Si 3.846 3.849 15.907", "Si 3.847 5.773 17.270", "Si 5.461 1.923 7.818", "Si 5.810 3.848 9.103", "Si 0.031 11.548 10.463", "Si 7.693 1.924 11.823", "Si 1.919 9.623 13.184", "Si 1.922 11.548 14.546", "Si 3.846 7.698 15.908", "Si 3.847 9.623 17.269", "Si 5.461 5.773 7.819", "Si 5.810 7.699 9.102", "Si 0.031 3.848 10.463", "Si 7.693 5.774 11.823", "Si 1.919 1.924 13.184", "Si 1.922 3.849 14.545", "Si 3.846 11.548 15.908", "Si 3.847 1.924 17.270", "H 0.139 9.620 7.616", "H 2.179 9.625 6.444", "H 0.138 1.923 7.613", "H 2.178 1.923 6.444", "H 0.140 5.771 7.607", "H 2.183 5.771 6.444", "H 6.030 9.625 6.444", "H 3.989 9.624 7.611", "H 3.988 1.925 7.616", "H 6.027 1.922 6.444", "H 6.025 5.771 6.445", "H 3.988 5.775 7.619", "Si 1.921 1.924 18.631", "Si 1.921 3.849 19.993", "Si 3.847 11.548 21.353", "Si 3.847 1.924 22.714", "Si 5.771 9.623 24.077", "Si 5.768 11.547 25.440", "Si 7.697 7.697 26.792", "Si 7.697 9.624 28.146", "Si 1.915 5.775 29.522", "Si 1.898 7.696 30.891", "Si 3.847 3.857 32.232", "Si 1.921 5.773 18.631", "Si 1.922 7.698 19.992", "Si 3.847 3.849 21.352", "Si 3.847 5.773 22.714", "Si 5.769 1.923 24.079", "Si 5.769 3.849 25.440", "Si 7.697 0.002 26.793", "Si 7.697 1.924 28.158", "Si 1.897 9.624 29.532", "Si 1.901 0.002 30.892", "Si 3.847 7.711 32.206", "Si 1.921 9.623 18.631", "Si 1.921 11.548 19.992", "Si 3.847 7.698 21.353", "Si 3.847 9.624 22.714", "Si 5.769 5.774 24.079", "Si 5.767 7.700 25.440", "Si 7.697 3.848 26.797", "Si 7.697 5.775 28.154", "Si 1.920 1.922 29.522", "Si 1.921 3.849 30.879", "Si 3.847 11.531 32.213", "Si 5.772 1.924 18.631", "Si 5.773 3.849 19.993", "Si 7.697 11.548 21.355", "Si 7.697 1.923 22.720", "Si 1.924 9.623 24.077", "Si 1.926 11.547 25.440", "Si 3.847 7.705 26.812", "Si 3.847 9.624 28.191", "Si 5.779 5.775 29.522", "Si 5.795 7.696 30.891", "Si 7.696 3.840 32.241", "Si 5.772 5.773 18.631", "Si 5.772 7.698 19.992", "Si 7.697 3.849 21.358", "Si 7.697 5.775 22.720", "Si 1.926 1.923 24.079", "Si 1.925 3.849 25.440", "Si 3.847 11.541 26.810", "Si 3.847 1.920 28.165", "Si 5.797 9.624 29.532", "Si 5.793 0.002 30.892", "Si 7.696 7.661 32.301", "Si 5.772 9.623 18.631", "Si 5.772 11.548 19.992", "Si 7.697 7.698 21.355", "Si 7.697 9.623 22.717", "Si 1.925 5.774 24.079", "Si 1.927 7.700 25.440", "Si 3.847 3.849 26.807", "Si 3.847 5.777 28.168", "Si 5.774 1.922 29.522", "Si 5.773 3.849 30.879", "Si 7.696 0.042 32.299", "Si 3.846 5.809 33.565", "Si 5.703 2.028 34.978", "Si 5.066 3.852 36.390", "Si 7.696 0.201 37.576", "Si 3.847 9.616 33.587", "Si 5.723 5.667 34.976", "Si 5.811 7.656 36.257", "Si 3.846 1.902 33.548", "Si 5.766 9.623 34.952", "Si 5.719 0.039 36.260", "Si 7.696 7.516 37.722", "Si 7.696 5.704 33.667", "Si 1.990 2.028 34.978", "Si 2.627 3.852 36.390", "Si 3.846 0.170 37.734", "Si 7.696 9.631 33.609", "Si 1.970 5.667 34.976", "Si 1.881 7.657 36.257", "Si 7.696 1.983 33.689", "Si 1.927 9.623 34.952", "Si 1.974 0.039 36.260", "Si 3.846 7.515 37.580", "Sc 5.730 5.645 38.665", "Sc 5.792 2.062 38.659", "Sc 5.774 9.625 38.505", "Si 7.696 8.463 40.031", "Si 7.696 11.102 39.849", "Si 7.696 3.878 39.493", "Si 7.696 1.880 40.725", "Si 7.696 5.928 40.666", "Sc 5.781 0.092 41.779", "Sc 5.760 7.609 41.782", "Sc 5.772 3.851 41.670", "Si 7.696 2.369 43.061", "Si 7.696 5.395 43.002", "Si 7.696 9.623 42.428", "Si 7.696 7.673 43.831", "Si 7.696 0.046 43.830", "Sc 1.963 5.645 38.665", "Sc 1.901 2.062 38.659", "Sc 1.918 9.625 38.506", "Si 3.846 8.142 39.850", "Si 3.846 10.765 40.042", "Si 3.846 3.824 39.543", "Si 3.846 1.756 40.666", "Si 3.846 5.828 40.740", "Sc 1.912 0.092 41.779", "Sc 1.932 7.609 41.782", "Sc 1.921 3.851 41.670", "Si 3.846 2.286 42.998", "Si 3.846 5.348 43.068", "Si 3.846 9.626 42.438", "Si 3.846 7.661 43.840", "Si 3.846 0.022 43.839", "Sc 5.782 5.914 44.964", "Sc 5.764 1.788 44.961", "Sc 5.775 9.625 44.739", "Si 7.696 8.082 46.165", "Si 7.696 11.174 46.166", "Si 7.696 3.846 45.509", "Si 7.696 1.919 46.977", "Si 7.696 5.784 46.978", "Sc 5.770 0.152 48.126", "Sc 5.772 7.549 48.126", "Sc 5.769 3.851 47.872", "Si 7.696 2.297 49.312", "Si 7.696 5.402 49.315", "Si 7.696 9.626 48.685", "Si 7.696 7.701 50.164", "Si 7.696 -0.001 50.164", "Sc 5.771 5.949 51.251", "Sc 5.772 1.751 51.251", "Sc 5.772 9.624 51.050", "Si 7.696 8.220 52.550", "Si 7.696 11.029 52.549", "Si 7.696 3.850 51.865", "Si 7.696 1.890 53.252", "Si 7.696 5.809 53.252", "Sc 5.771 0.134 54.376", "Sc 5.771 7.565 54.376", "Sc 5.771 3.849 54.126", "Si 7.696 9.624 54.940", "Sc 1.911 5.914 44.963", "Sc 1.928 1.788 44.961", "Sc 1.917 9.625 44.739", "Si 3.846 8.094 46.174", "Si 3.846 11.153 46.172", "Si 3.846 3.856 45.514", "Si 3.846 1.911 46.975", "Si 3.846 5.789 46.975", "Sc 1.922 0.152 48.126", "Sc 1.920 7.549 48.126", "Sc 1.924 3.851 47.872", "Si 3.846 2.293 49.312", "Si 3.847 5.407 49.311", "Si 3.846 9.624 48.685", "Si 3.846 7.702 50.164", "Si 3.846 -0.002 50.165", "Sc 1.922 5.949 51.251", "Sc 1.921 1.751 51.251", "Sc 1.921 9.624 51.050", "Si 3.847 8.220 52.549", "Si 3.847 11.027 52.550", "Si 3.847 3.849 51.864", "Si 3.846 1.890 53.252", "Si 3.846 5.809 53.252", "Sc 1.922 0.134 54.376", "Sc 1.922 7.565 54.376", "Sc 1.922 3.849 54.126", "Si 3.846 9.624 54.940"], "doped": ["Si 1.612 9.623 7.700", "Si 1.960 11.547 8.986", "Si 3.880 7.698 10.344", "Si 3.843 9.622 11.704", "Si 5.768 5.773 13.064", "Si 5.770 7.698 14.425", "Si 7.695 3.849 15.785", "Si 7.695 5.773 17.146", "Si 1.611 1.923 7.700", "Si 1.960 3.848 8.985", "Si 3.880 11.547 10.345", "Si 3.843 1.923 11.704", "Si 5.768 9.622 13.064", "Si 5.770 11.548 14.425", "Si 7.695 7.698 15.785", "Si 7.695 9.623 17.146", "Si 1.612 5.772 7.698", "Si 1.960 7.697 8.984", "Si 3.880 3.848 10.344", "Si 3.843 5.773 11.703", "Si 5.768 1.924 13.064", "Si 5.770 3.848 14.425", "Si 7.695 11.548 15.785", "Si 7.695 1.924 17.146", "Si 5.461 9.623 7.699", "Si 5.809 11.547 8.986", "Si 0.031 7.698 10.344", "Si 7.693 9.623 11.704", "Si 1.919 5.773 13.064", "Si 1.921 7.698 14.425", "Si 3.846 3.849 15.786", "Si 3.845 5.773 17.147", "Si 5.461 1.923 7.701", "Si 5.810 3.848 8.986", "Si 0.031 11.547 10.345", "Si 7.693 1.923 11.704", "Si 1.919 9.623 13.065", "Si 1.921 11.548 14.425", "Si 3.846 7.698 15.786", "Si 3.845 9.623 17.147", "Si 5.461 5.773 7.702", "Si 5.810 7.699 8.985", "Si 0.031 3.848 10.345", "Si 7.693 5.773 11.704", "Si 1.918 1.923 13.064", "Si 1.921 3.848 14.425", "Si 3.846 11.548 15.786", "Si 3.845 1.924 17.147", "H 0.139 9.620 7.499", "H 2.179 9.625 6.327", "H 0.138 1.923 7.496", "H 2.178 1.923 6.327", "H 0.140 5.771 7.490", "H 2.183 5.771 6.326", "H 6.030 9.625 6.327", "H 3.989 9.624 7.494", "H 3.988 1.925 7.498", "H 6.027 1.922 6.327", "H 6.025 5.771 6.328", "H 3.988 5.775 7.502", "Si 1.920 1.924 18.508", "Si 1.919 3.848 19.869", "Si 3.845 11.548 21.228", "Si 3.845 1.924 22.589", "Si 5.770 9.623 23.951", "Si 5.767 11.546 25.314", "Si 7.695 7.697 26.668", "Si 7.695 9.623 28.023", "Si 1.920 5.772 29.390", "Si 1.902 7.689 30.760", "Si 3.846 3.849 32.113", "Si 1.920 5.773 18.508", "Si 1.920 7.698 19.868", "Si 3.845 3.849 21.228", "Si 3.845 5.774 22.588", "Si 5.768 1.922 23.952", "Si 5.769 3.849 25.310", "Si 7.695 0.001 26.668", "Si 7.695 1.925 28.028", "Si 1.898 9.623 29.407", "Si 1.902 0.008 30.760", "Si 3.846 7.705 32.083", "Si 1.920 9.623 18.507", "Si 1.920 11.548 19.868", "Si 3.845 7.699 21.228", "Si 3.845 9.623 22.589", "Si 5.768 5.775 23.952", "Si 5.767 7.700 25.314", "Si 7.695 3.849 26.668", "Si 7.695 5.772 28.029", "Si 1.919 1.925 29.390", "Si 1.924 3.849 30.750", "Si 3.846 11.541 32.083", "Si 5.771 1.924 18.508", "Si 5.771 3.848 19.870", "Si 7.695 11.548 21.230", "Si 7.695 1.922 22.593", "Si 1.921 9.623 23.951", "Si 1.924 11.546 25.314", "Si 3.846 7.706 26.682", "Si 3.846 9.623 28.063", "Si 5.772 5.772 29.390", "Si 5.790 7.689 30.760", "Si 7.696 3.849 32.103", "Si 5.771 5.773 18.508", "Si 5.770 7.698 19.868", "Si 7.695 3.849 21.233", "Si 7.695 5.775 22.593", "Si 1.923 1.922 23.952", "Si 1.922 3.849 25.310", "Si 3.846 11.540 26.682", "Si 3.846 1.922 28.032", "Si 5.793 9.623 29.407", "Si 5.790 0.008 30.759", "Si 7.696 7.646 32.159", "Si 5.771 9.623 18.507", "Si 5.771 11.548 19.868", "Si 7.695 7.698 21.230", "Si 7.695 9.623 22.590", "Si 1.923 5.775 23.952", "Si 1.924 7.700 25.314", "Si 3.846 3.849 26.673", "Si 3.846 5.775 28.032", "Si 5.772 1.925 29.390", "Si 5.767 3.849 30.750", "Si 7.696 0.051 32.159", "Si 3.846 5.800 33.444", "Si 5.721 2.035 34.859", "Si 5.067 3.848 36.290", "Si 7.696 0.189 37.532", "Si 3.846 9.623 33.448", "Si 5.720 5.663 34.859", "Si 5.803 7.668 36.113", "Si 3.846 1.897 33.443", "Si 5.778 9.623 34.795", "Si 5.804 0.029 36.113", "Si 7.695 7.510 37.531", "Si 7.696 5.700 33.547", "Si 1.972 2.034 34.859", "Si 2.626 3.848 36.290", "Si 3.846 0.107 37.419", "Si 7.696 9.623 33.442", "Si 1.972 5.662 34.860", "Si 1.889 7.668 36.114", "Si 7.696 1.997 33.546", "Si 1.915 9.623 34.795", "Si 1.889 0.029 36.113", "Si 3.846 7.593 37.420", "Sc 5.758 5.657 38.593", "Sc 5.758 2.042 38.594", "Sc 5.674 9.624 38.488", "Si 7.696 8.291 39.780", "Si 7.696 10.956 39.781", "Si 7.696 3.848 39.340", "Si 7.696 1.849 40.617", "Si 7.696 5.850 40.616", "Sc 5.788 0.012 41.701", "Sc 5.788 7.686 41.701", "Sc 5.813 3.850 41.691", "Si 7.696 2.284 42.986", "Si 7.696 5.416 42.984", "Si 7.696 9.624 42.458", "Si 7.696 7.647 43.844", "Si 7.696 0.053 43.843", "Sc 1.934 5.657 38.592", "Sc 1.935 2.042 38.594", "Sc 2.019 9.624 38.488", "Si 3.846 7.351 39.728", "Si 3.846 9.622 40.520", "Se 3.846 3.850 39.673", "Si 3.846 0.344 39.727", "Si 3.847 5.837 42.380", "Sc 1.905 0.013 41.701", "Sc 1.905 7.686 41.701", "Sc 1.880 3.850 41.691", "Si 3.847 1.864 42.377", "Si 3.846 3.849 43.681", "Si 3.846 9.623 42.784", "Si 3.846 7.624 43.941", "Si 3.846 0.075 43.935", "Sc 5.713 5.780 44.868", "Sc 5.711 1.919 44.868", "Sc 5.811 9.625 44.783", "Si 7.696 8.078 46.182", "Si 7.696 11.172 46.182", "Si 7.696 3.850 45.444", "Si 7.696 1.928 46.937", "Si 7.696 5.773 46.937", "Sc 5.782 0.131 48.117", "Sc 5.782 7.570 48.117", "Sc 5.775 3.851 47.917", "Si 7.696 2.277 49.292", "Si 7.696 5.424 49.292", "Si 7.696 9.625 48.697", "Si 7.696 7.697 50.168", "Si 7.696 0.003 50.167", "Sc 5.771 5.942 51.242", "Sc 5.771 1.757 51.242", "Sc 5.778 9.625 51.056", "Si 7.696 8.216 52.553", "Si 7.696 11.035 52.551", "Si 7.696 3.849 51.858", "Si 7.696 1.890 53.252", "Si 7.696 5.809 53.252", "Sc 5.771 0.134 54.376", "Sc 5.771 7.565 54.376", "Sc 5.771 3.849 54.126", "Si 7.696 9.624 54.940", "Sc 1.980 5.780 44.868", "Sc 1.981 1.919 44.868", "Sc 1.882 9.625 44.783", "Si 3.847 8.303 46.271", "Si 3.846 10.958 46.265", "Si 3.847 3.851 45.965", "Si 3.846 1.753 46.961", "Si 3.846 5.952 46.959", "Sc 1.911 0.131 48.117", "Sc 1.911 7.570 48.117", "Sc 1.918 3.851 47.916", "Si 3.846 2.258 49.282", "Si 3.847 5.444 49.281", "Si 3.847 9.624 48.695", "Si 3.847 7.705 50.165", "Si 3.847 -0.004 50.164", "Sc 1.923 5.942 51.243", "Sc 1.922 1.757 51.243", "Sc 1.916 9.625 51.056", "Si 3.847 8.216 52.550", "Si 3.847 11.035 52.549", "Si 3.847 3.849 51.867", "Si 3.847 1.890 53.252", "Si 3.847 5.809 53.252", "Sc 1.922 0.134 54.376", "Sc 1.922 7.565 54.376", "Sc 1.922 3.849 54.126", "Si 3.847 9.624 54.940"]}, "notes_on_the_results": {"warnings": ["On some of the other sites r²SCAN's Fermi level reaches a band edge, which limits their shifts."]}, "run_times": ["r²SCAN relaxation in our DFT code, 39 runs (236 to 237 atoms): 272 to 1,004 s each on 16 vCPUs (AMD EPYC).", "search of the dopant's sites with the learned potential PET-MAD (236 atoms): 1,057 s on 16 vCPUs (AMD EPYC).", "r²SCAN single point in our DFT code, 18 runs (2 to 236 atoms): 3 to 796 s each on 16 vCPUs (AMD EPYC).", "run in our DFT code that needed a larger machine, 6 runs (236 atoms): 526 to 820 s each on 16 vCPUs (AMD EPYC).", "r²SCAN single point in our DFT code, 7 runs (236 to 472 atoms): 222 to 1,080 s each on 60 vCPUs (Intel Xeon).", "HSE06 single point in our DFT code, 5 runs (236 atoms): 333 to 409 s each on 32 vCPUs (AMD EPYC).", "HSE06 single point in our DFT code, 5 runs (236 atoms): 212 to 255 s each on 16 vCPUs (AMD EPYC).", "r²SCAN relaxation in our DFT code, 5 runs (472 atoms): 457 to 1,779 s each on 32 vCPUs (AMD EPYC).", "r²SCAN single point in our DFT code, 3 runs (472 atoms): 354 to 808 s each on 32 vCPUs (AMD EPYC).", "run in our DFT code that needed a larger machine (472 atoms): 668 s on 32 vCPUs (AMD EPYC).", "r²SCAN band edges of a bulk crystal in our DFT code, 2 runs (2 atoms): 5 s each on 16 vCPUs (AMD EPYC).", "HSE06 band edges of a bulk crystal in our DFT code (2 atoms): 7 s on 16 vCPUs (AMD EPYC)."]}